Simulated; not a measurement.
{"formula": "SrZn3Sb3", "space_group": "P6_3/m", "property": "electric field gradients and quadrupole couplings", "method": {"name": "r²SCAN+rVV10", "program": "dft", "known_error": "In our tests on 74 crystals, 83 quadrupole couplings of various elements lay typically 10% from the measured ones, and within 25% four times in five, though small ones can be far off."}, "notes": ["The gradients are for atoms at rest. Vzz is the tensor's principal value of largest size. A coupling is the size of eQVzz/h, for the isotope's tabulated quadrupole moment Q (Stone, IAEA, INDC(NDS)-0833, 2021).", "Spin–orbit coupling is left out, which can move the gradients at and beside Sb. In our tests it moved some heavy elements' by next to nothing, and Bi's in Bi₂Se₃ by over half."], "caution": "Some of these results are doubtful; see the notes after them.", "structure": {"cell": {"a": 10.412, "c": 4.444}, "sites": [["Sr", "2c", "1/3", "2/3", 0.25], ["Zn", "6h", 0.4099, 0.0618, 0.25], ["Sb", "6h", 0.4004, 0.3097, 0.25]], "relaxed_in": "r²SCAN+rVV10", "starting_structure": "a calculated one from the Alexandria database"}, "values": {"sites": {"Sr": {"Vzz_1e21_V_per_m2": -2.73, "asymmetry": 0.0, "isotope": "87Sr", "quadrupole_coupling_size_MHz": 20.1, "highest_NQR_line_MHz": 3.36}, "Zn": {"Vzz_1e21_V_per_m2": 1.95, "asymmetry": 0.15, "isotope": "67Zn", "quadrupole_coupling_size_MHz": 5.75, "highest_NQR_line_MHz": 1.72}, "Sb": {"Vzz_1e21_V_per_m2": 8.57, "asymmetry": 0.3, "Vzz_axis": "at right angles to c", "isotope": "121Sb", "quadrupole_coupling_size_MHz": 113, "highest_NQR_line_MHz": 33.2}}}, "ground_state": {"method": "r²SCAN+rVV10", "program": "dft", "energy_above_hull_meV_per_atom": 104, "magnetic_order": "none"}, "notes_on_the_results": {"notes": ["By Löwdin's projections, Sb's p orbital along the axis of Vzz holds 1.36 electrons, and the two across it 1.42 each on average. These counts move charge from anions to cations, so they compare only between sites with like neighbours, and to about 0.03 electron. In our tests an imbalance of under 0.2 electron followed the gradient poorly.", "At Sr and Zn, a coarser mesh of k-points may change the gradient by up to a quarter, or by 0.04 × 10²¹ V/m² where it is small."]}, "run_times": {"this_property": ["r²SCAN+rVV10 single point with electric field gradients, 2 runs (14 atoms): 14 s (275 k-points) and 24 s (504 k-points) on 16 vCPUs (Intel Xeon).", "r²SCAN+rVV10 single point (14 atoms, 275 k-points): 19 s on 16 vCPUs (Intel Xeon).", "Together these used 15 vCPU-minutes."]}}